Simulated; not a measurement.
{"formula": "Rb2K2P3", "space_group": "Cmcm", "property": "electric field gradients and quadrupole couplings", "method": {"name": "r²SCAN+rVV10", "program": "dft", "known_error": "In our tests on 74 crystals, none a known magnet or with a U, 83 quadrupole couplings lay typically 10% from the measured ones, but small ones can be far off, and in four salts with nearly degenerate d orbitals Fe's Mössbauer splittings were mostly 1.6 to 3 times too large."}, "notes": ["The gradients are for atoms at rest. Vzz is the tensor's principal value of largest size. A coupling is the size of eQVzz/h, for the isotope's tabulated quadrupole moment Q (Stone, IAEA, INDC(NDS)-0833, 2021). A site's number counts its element's sites in the structure's order.", "The gradients are those of the magnetic state, whose order, uneven filling of the orbitals or slight distortion can give a site a gradient or an asymmetry that the structure's symmetry forbids. Where it makes a site's atoms differ, the largest is given. An NQR line leaves out the hyperfine field of that order, which would split it.", "The remaining notes are on the crystal's structure and ground state.", "r²SCAN+rVV10 can choose the wrong magnetic order, or give one to a crystal that really has none."], "caution": "The crystal's structure or ground state is in some doubt; see the notes after the results.", "values": {"sites": {"Rb": {"Vzz_1e21_V_per_m2": -2.43, "asymmetry": 0.06, "isotope": "87Rb", "quadrupole_coupling_size_MHz": 7.85, "highest_NQR_line_MHz": 3.93}, "K1": {"Vzz_1e21_V_per_m2": 4.61, "asymmetry": 0.23, "Vzz_axis": "at 90° to its shortest bond (to P)", "isotope": "39K", "quadrupole_coupling_size_MHz": 6.72, "highest_NQR_line_MHz": 3.39}, "K2": {"Vzz_1e21_V_per_m2": -1.97, "asymmetry": 0.54, "Vzz_axis": "along a", "isotope": "39K", "quadrupole_coupling_size_MHz": 2.88, "highest_NQR_line_MHz": 1.51}, "P1": {"Vzz_1e21_V_per_m2": 5.13, "asymmetry": 0.01}, "P2": {"Vzz_1e21_V_per_m2": 7.38, "asymmetry": 0.72}}}, "structure": {"cell": {"a": 5.017, "b": 11.744, "c": 14.953}, "sites": [["Rb", "8f", 0, 0.3033, 0.1108], ["K", "4a", 0, 0, 0], ["K", "4c", 0, 0.0138, 0.25], ["P", "4c", 0, 0.7016, 0.25], ["P", "8f", 0, 0.3945, 0.6253]], "relaxed_in": "r²SCAN+rVV10", "starting_structure": "a calculated one, made by putting other elements into a structure from the Materials Project or the Crystallography Open Database and relaxing it with the learned potential PET-OMat"}, "ground_state": {"method": "r²SCAN+rVV10", "program": "dft", "energy_above_hull_meV_per_atom": 7, "magnetic_order": "antiferromagnetic"}, "notes_on_the_results": {"notes": ["The remaining notes are on the crystal's structure and ground state.", "In r²SCAN+rVV10, a gap as narrow as this crystal's is often half the real one, or less."]}, "run_times": {"this_property": ["r²SCAN+rVV10 single point with electric field gradients (28 atoms, 48 k-points, spin-polarised): 63 s on 16 vCPUs (Intel Xeon)."]}}